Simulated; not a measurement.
{"material": "amorphous Ga₀.₆Si₀.₄O₁.₄₆N₀.₁₆ on GaN", "family": "amorphous insulators on GaN and silicon carbide", "design": {"channel": "GaN", "host": "Ga", "guest": "Si", "share": 0.4, "nitrogen": 0.1}, "what": "one periodic stack of amorphous Ga₀.₆Si₀.₄O₁.₄₆N₀.₁₆ and GaN(0001), with two interfaces", "formula": "Ga150H18N130O79Si20", "method": "Quenched from the melt with the learned potential PET-MAD, and partly relaxed in r²SCAN with the channel's inner planes held. The barriers use this stack's line-up, HSE06 edges for the channel, and dielectric-dependent PBE0 edges for the vibrating glass. The channel is two mirrored halves, whose backs are capped with hydrogen and face each other across a gap.", "check_against_measurements": {"summary": "Barriers for holes were compared with 18 photoemission values from three groups, mostly of simple oxides on GaN. A change of insulator within one group's values was 0.63 eV off, against 1.03 eV for predicting no change, but among the metal oxides alone it was hardly better than predicting no change. Barriers for electrons failed the same check (1.6 eV off, no better than no change), and oxynitrides, the interface's own dipole and the other properties are unchecked.", "properties": {"barrier for holes": {"bar": "missed, with an error in a change of 0.63 eV, where 0.5 was allowed and predicting no change gives 1.03", "least_change_taken_as_resolved": "0.65 eV"}}, "failed": {"barrier for electrons": "an error in a change of 1.63 eV, against a bar of 0.50 and 1.60 for predicting no change"}}, "known_limit": "Against 12 measured cases on GaN and SiC, ten of this method's conduction edges were within about 0.8 eV, as often high as low. MgO's was about 3 eV too low, and that of an oxide of Al and Ti 1.5 eV too high. So a change in the barrier for electrons between insulators was no better than predicting none.", "caveats": ["By our own rule, a cell is partly crystallised if its cations' strongest Bragg peak is over half a perfect crystal's. Glassy ones have 0.15 to 0.4 of it, and some lie between.", "The hybrid's gaps of these glasses can miss those of real films by about 2 eV either way. Silica's is 9.9 eV against a measured 8.9 (Afanas'ev and Stesmans, 2000), and MgO's barriers on GaN are 2.3 eV for holes and 0.1 for electrons, against a measured 1.2 and 2.8 (Supardan and colleagues, 2019)."], "against_photoemission": "This very pair wasn't compared. In the check's Ga₂O₃ on GaN, the insulator's conduction edge over the channel's valence edge is 0.38 eV below one group's measured value, and the barrier for holes is within 0.1 eV of one group's measured value. Nitrogen moves the valence edge, and this design may miss by another amount.", "quench_ps": 13.8, "partly_crystallised": false, "strongest_bragg_peak_of_the_cations": 0.18, "barriers_ev": {"electrons": 1.228, "holes": 1.329}, "r2scan_gap_at_one_k_point_ev": 1.152, "largest_force_left_ev_angstrom": 0.06, "structure_from_learned_potential": {"lattice_angstrom": [[9.567, 5.524, 0.0], [-9.567, 5.524, 0.0], [0.0, 0.0, 48.126]], "sites_fractional": [["Ga", 0.9952, 0.4941, 0.5813], ["Ga", 0.165, 0.8293, 0.5846], ["Ga", 0.9909, 0.9906, 0.5796], ["Ga", 0.168, 0.3311, 0.5788], ["Ga", 0.3297, 0.6623, 0.5838], ["Ga", 0.3311, 0.1655, 0.5809], ["Ga", 0.5224, 0.5119, 0.5838], ["Ga", 0.6561, 0.8286, 0.5839], ["Ga", 0.5012, 0.9939, 0.5838], ["Ga", 0.6614, 0.3265, 0.5819], ["Ga", 0.8375, 0.6641, 0.5836], ["Ga", 0.8344, 0.1615, 0.5827], ["N", 0.1625, 0.6611, 0.5697], ["N", 0.3368, 0.0019, 0.5702], ["N", 0.1631, 0.1605, 0.5689], ["N", 0.3429, 0.5006, 0.5715], ["N", 0.49, 0.8251, 0.5688], ["N", 0.4979, 0.3331, 0.5697], ["N", 0.6782, 0.6752, 0.5684], ["N", 0.8235, 0.9944, 0.5688], ["N", 0.6694, 0.1643, 0.5694], ["N", 0.8279, 0.4919, 0.5695], ["N", 0.0046, 0.8328, 0.5684], ["N", 0.9983, 0.3297, 0.5688], ["Ga", 0.1666, 0.6668, 0.5293], ["Ga", 0.334, 0.9995, 0.5295], ["Ga", 0.1663, 0.1651, 0.5281], ["Ga", 0.3366, 0.5022, 0.5295], ["Ga", 0.4989, 0.8324, 0.529], ["Ga", 0.5001, 0.3339, 0.5289], ["Ga", 0.6688, 0.6685, 0.5288], ["Ga", 0.8307, 0.9989, 0.5287], ["Ga", 0.667, 0.166, 0.5291], ["Ga", 0.8324, 0.4994, 0.529], ["Ga", 0.0009, 0.8324, 0.5287], ["Ga", 0.9984, 0.3327, 0.5283], ["N", 0.0, 0.5, 0.5157], ["N", 0.1667, 0.8333, 0.5157], ["N", 0.0, 0.0, 0.5157], ["N", 0.1667, 0.3333, 0.5157], ["N", 0.3333, 0.6667, 0.5157], ["N", 0.3333, 0.1667, 0.5157], ["N", 0.5, 0.5, 0.5157], ["N", 0.6667, 0.8333, 0.5157], ["N", 0.5, 0.0, 0.5157], ["N", 0.6667, 0.3333, 0.5157], ["N", 0.8333, 0.6667, 0.5157], ["N", 0.8333, 0.1667, 0.5157], ["Ga", 0.0, 0.5, 0.4751], ["Ga", 0.1667, 0.8333, 0.4751], ["Ga", 0.0, 0.0, 0.4751], ["Ga", 0.1667, 0.3333, 0.4751], ["Ga", 0.3333, 0.6667, 0.4751], ["Ga", 0.3333, 0.1667, 0.4751], ["Ga", 0.5, 0.5, 0.4751], ["Ga", 0.6667, 0.8333, 0.4751], ["Ga", 0.5, 0.0, 0.4751], ["Ga", 0.6667, 0.3333, 0.4751], ["Ga", 0.8333, 0.6667, 0.4751], ["Ga", 0.8333, 0.1667, 0.4751], ["N", 0.1667, 0.6667, 0.4618], ["N", 0.3333, 1.0, 0.4618], ["N", 0.1667, 0.1667, 0.4618], ["N", 0.3333, 0.5, 0.4618], ["N", 0.5, 0.8333, 0.4618], ["N", 0.5, 0.3333, 0.4618], ["N", 0.6667, 0.6667, 0.4618], ["N", 0.8333, 1.0, 0.4618], ["N", 0.6667, 0.1667, 0.4618], ["N", 0.8333, 0.5, 0.4618], ["N", 0.0, 0.8333, 0.4618], ["N", 1.0, 0.3333, 0.4618], ["Ga", 0.1667, 0.6667, 0.4211], ["Ga", 0.3333, 1.0, 0.4211], ["Ga", 0.1667, 0.1667, 0.4211], ["Ga", 0.3333, 0.5, 0.4211], ["Ga", 0.5, 0.8333, 0.4211], ["Ga", 0.5, 0.3333, 0.4211], ["Ga", 0.6667, 0.6667, 0.4211], ["Ga", 0.8333, 1.0, 0.4211], ["Ga", 0.6667, 0.1667, 0.4211], ["Ga", 0.8333, 0.5, 0.4211], ["Ga", 0.0, 0.8333, 0.4211], ["Ga", 1.0, 0.3333, 0.4211], ["N", 0.0, 0.5, 0.4078], ["N", 0.1667, 0.8333, 0.4078], ["N", 0.0, 0.0, 0.4078], ["N", 0.1667, 0.3333, 0.4078], ["N", 0.3333, 0.6667, 0.4078], ["N", 0.3333, 0.1667, 0.4078], ["N", 0.5, 0.5, 0.4078], ["N", 0.6667, 0.8333, 0.4078], ["N", 0.5, 0.0, 0.4078], ["N", 0.6667, 0.3333, 0.4078], ["N", 0.8333, 0.6667, 0.4078], ["N", 0.8333, 0.1667, 0.4078], ["Ga", 0.0, 0.5, 0.3671], ["Ga", 0.1667, 0.8333, 0.3671], ["Ga", 0.0, 0.0, 0.3671], ["Ga", 0.1667, 0.3333, 0.3671], ["Ga", 0.3333, 0.6667, 0.3671], ["Ga", 0.3333, 0.1667, 0.3671], ["Ga", 0.5, 0.5, 0.3671], ["Ga", 0.6667, 0.8333, 0.3671], ["Ga", 0.5, 0.0, 0.3671], ["Ga", 0.6667, 0.3333, 0.3671], ["Ga", 0.8333, 0.6667, 0.3671], ["Ga", 0.8333, 0.1667, 0.3671], ["N", 0.1667, 0.6667, 0.3538], ["N", 0.3333, 1.0, 0.3538], ["N", 0.1667, 0.1667, 0.3538], ["N", 0.3333, 0.5, 0.3538], ["N", 0.5, 0.8333, 0.3538], ["N", 0.5, 0.3333, 0.3538], ["N", 0.6667, 0.6667, 0.3538], ["N", 0.8333, 1.0, 0.3538], ["N", 0.6667, 0.1667, 0.3538], ["N", 0.8333, 0.5, 0.3538], ["N", 0.0, 0.8333, 0.3538], ["N", 1.0, 0.3333, 0.3538], ["H", 0.3333, 1.0, 0.3326], ["H", 0.1667, 0.1667, 0.3326], ["H", 0.3333, 0.5, 0.3326], ["H", 0.5, 0.8333, 0.3326], ["H", 0.6667, 0.6667, 0.3326], ["H", 0.6667, 0.1667, 0.3326], ["H", 0.8333, 0.5, 0.3326], ["H", 0.0, 0.8333, 0.3326], ["H", 1.0, 0.3333, 0.3326], ["Ga", 0.0021, 0.5011, 0.0023], ["Ga", 0.1653, 0.8362, 0.0032], ["Ga", 0.0034, 0.003, 0.9956], ["Ga", 0.171, 0.3339, 0.9971], ["Ga", 0.3304, 0.6688, 0.0046], ["Ga", 0.3591, 0.1607, 0.9961], ["Ga", 0.4978, 0.5048, 0.9982], ["Ga", 0.6588, 0.8321, 0.9975], ["Ga", 0.491, 0.0048, 0.9992], ["Ga", 0.6744, 0.3345, 0.998], ["Ga", 0.8337, 0.6635, 0.9976], ["Ga", 0.8326, 0.1676, 0.0059], ["N", 0.1636, 0.6663, 0.0156], ["N", 0.3277, 0.9968, 0.0165], ["N", 0.1779, 0.1675, 0.0088], ["N", 0.3302, 0.4993, 0.014], ["N", 0.4987, 0.8403, 0.0134], ["N", 0.5069, 0.3406, 0.0108], ["N", 0.6682, 0.6697, 0.0114], ["N", 0.8323, 0.998, 0.0112], ["N", 0.6671, 0.1661, 0.0145], ["N", 0.8367, 0.5025, 0.0142], ["N", 0.9946, 0.8349, 0.0119], ["N", 0.0031, 0.3329, 0.0131], ["Ga", 0.1662, 0.6669, 0.0554], ["Ga", 0.3333, 0.0006, 0.0553], ["Ga", 0.1693, 0.1663, 0.0515], ["Ga", 0.333, 0.4987, 0.0541], ["Ga", 0.5011, 0.836, 0.0539], ["Ga", 0.5006, 0.3341, 0.0524], ["Ga", 0.667, 0.6667, 0.0526], ["Ga", 0.8333, 0.9976, 0.0534], ["Ga", 0.6653, 0.1668, 0.0546], ["Ga", 0.833, 0.5004, 0.054], ["Ga", 0.9981, 0.8334, 0.0531], ["Ga", 0.0021, 0.3345, 0.0544], ["N", 0.0, 0.5, 0.0673], ["N", 0.1667, 0.8333, 0.0673], ["N", 0.0, 0.0, 0.0673], ["N", 0.1667, 0.3333, 0.0673], ["N", 0.3333, 0.6667, 0.0673], ["N", 0.3333, 0.1667, 0.0673], ["N", 0.5, 0.5, 0.0673], ["N", 0.6667, 0.8333, 0.0673], ["N", 0.5, 0.0, 0.0673], ["N", 0.6667, 0.3333, 0.0673], ["N", 0.8333, 0.6667, 0.0673], ["N", 0.8333, 0.1667, 0.0673], ["Ga", 0.0, 0.5, 0.1079], ["Ga", 0.1667, 0.8333, 0.1079], ["Ga", 0.0, 0.0, 0.1079], ["Ga", 0.1667, 0.3333, 0.1079], ["Ga", 0.3333, 0.6667, 0.1079], ["Ga", 0.3333, 0.1667, 0.1079], ["Ga", 0.5, 0.5, 0.1079], ["Ga", 0.6667, 0.8333, 0.1079], ["Ga", 0.5, 0.0, 0.1079], ["Ga", 0.6667, 0.3333, 0.1079], ["Ga", 0.8333, 0.6667, 0.1079], ["Ga", 0.8333, 0.1667, 0.1079], ["N", 0.1667, 0.6667, 0.1212], ["N", 0.3333, 1.0, 0.1212], ["N", 0.1667, 0.1667, 0.1212], ["N", 0.3333, 0.5, 0.1212], ["N", 0.5, 0.8333, 0.1212], ["N", 0.5, 0.3333, 0.1212], ["N", 0.6667, 0.6667, 0.1212], ["N", 0.8333, 1.0, 0.1212], ["N", 0.6667, 0.1667, 0.1212], ["N", 0.8333, 0.5, 0.1212], ["N", 0.0, 0.8333, 0.1212], ["N", 1.0, 0.3333, 0.1212], ["Ga", 0.1667, 0.6667, 0.1619], ["Ga", 0.3333, 1.0, 0.1619], ["Ga", 0.1667, 0.1667, 0.1619], ["Ga", 0.3333, 0.5, 0.1619], ["Ga", 0.5, 0.8333, 0.1619], ["Ga", 0.5, 0.3333, 0.1619], ["Ga", 0.6667, 0.6667, 0.1619], ["Ga", 0.8333, 1.0, 0.1619], ["Ga", 0.6667, 0.1667, 0.1619], ["Ga", 0.8333, 0.5, 0.1619], ["Ga", 0.0, 0.8333, 0.1619], ["Ga", 1.0, 0.3333, 0.1619], ["N", 0.0, 0.5, 0.1752], ["N", 0.1667, 0.8333, 0.1752], ["N", 0.0, 0.0, 0.1752], ["N", 0.1667, 0.3333, 0.1752], ["N", 0.3333, 0.6667, 0.1752], ["N", 0.3333, 0.1667, 0.1752], ["N", 0.5, 0.5, 0.1752], ["N", 0.6667, 0.8333, 0.1752], ["N", 0.5, 0.0, 0.1752], ["N", 0.6667, 0.3333, 0.1752], ["N", 0.8333, 0.6667, 0.1752], ["N", 0.8333, 0.1667, 0.1752], ["Ga", 0.0, 0.5, 0.2159], ["Ga", 0.1667, 0.8333, 0.2159], ["Ga", 0.0, 0.0, 0.2159], ["Ga", 0.1667, 0.3333, 0.2159], ["Ga", 0.3333, 0.6667, 0.2159], ["Ga", 0.3333, 0.1667, 0.2159], ["Ga", 0.5, 0.5, 0.2159], ["Ga", 0.6667, 0.8333, 0.2159], ["Ga", 0.5, 0.0, 0.2159], ["Ga", 0.6667, 0.3333, 0.2159], ["Ga", 0.8333, 0.6667, 0.2159], ["Ga", 0.8333, 0.1667, 0.2159], ["N", 0.1667, 0.6667, 0.2292], ["N", 0.3333, 1.0, 0.2292], ["N", 0.1667, 0.1667, 0.2292], ["N", 0.3333, 0.5, 0.2292], ["N", 0.5, 0.8333, 0.2292], ["N", 0.5, 0.3333, 0.2292], ["N", 0.6667, 0.6667, 0.2292], ["N", 0.8333, 1.0, 0.2292], ["N", 0.6667, 0.1667, 0.2292], ["N", 0.8333, 0.5, 0.2292], ["N", 0.0, 0.8333, 0.2292], ["N", 1.0, 0.3333, 0.2292], ["H", 0.3333, 1.0, 0.2504], ["H", 0.1667, 0.1667, 0.2504], ["H", 0.3333, 0.5, 0.2504], ["H", 0.5, 0.8333, 0.2504], ["H", 0.6667, 0.6667, 0.2504], ["H", 0.6667, 0.1667, 0.2504], ["H", 0.8333, 0.5, 0.2504], ["H", 0.0, 0.8333, 0.2504], ["H", 1.0, 0.3333, 0.2504], ["N", 0.1307, 0.4294, 0.8928], ["O", 0.5914, 0.8993, 0.8841], ["Ga", 0.5238, 0.0997, 0.6929], ["Ga", 0.6729, 0.1232, 0.6389], ["O", 0.0768, 0.1612, 0.9103], ["Ga", 0.9342, 0.4048, 0.8037], ["Ga", 0.9239, 0.0872, 0.8092], ["O", 0.4589, 0.2046, 0.7073], ["O", 0.9938, 0.8002, 0.763], ["Si", 0.4847, 0.2246, 0.6396], ["Si", 0.9214, 0.0533, 0.6383], ["Ga", 0.0523, 0.5521, 0.8973], ["O", 0.9199, 0.3367, 0.8421], ["Ga", 0.8944, 0.2645, 0.6946], ["N", 0.1548, 0.5033, 0.8048], ["Si", 0.2439, 0.4283, 0.6873], ["Ga", 0.0094, 0.2706, 0.8682], ["O", 0.1007, 0.6679, 0.6559], ["O", 0.5935, 0.8057, 0.9613], ["O", 0.9589, 0.2101, 0.7818], ["O", 0.4999, 0.5523, 0.8798], ["O", 0.2757, 0.3024, 0.6964], ["O", 0.8885, 0.4898, 0.9158], ["O", 0.9791, 0.4622, 0.6219], ["O", 0.0756, 0.0631, 0.7482], ["O", 0.1874, 0.8318, 0.9658], ["Si", 0.4578, 0.6662, 0.95], ["Si", 0.666, 0.5171, 0.6465], ["O", 0.4336, 0.5451, 0.7698], ["O", 0.5433, 0.2717, 0.7834], ["Ga", 0.1542, 0.8615, 0.8961], ["Si", 0.1832, 0.6996, 0.9525], ["O", 0.5422, 0.029, 0.7732], ["O", 0.4582, 0.091, 0.6569], ["O", 0.0795, 0.3771, 0.6749], ["O", 0.2644, 0.6304, 0.6223], ["O", 0.5659, 0.1033, 0.8535], ["Ga", 0.8511, 0.7159, 0.7402], ["Ga", 0.403, 0.7664, 0.6994], ["O", 0.6823, 0.6129, 0.7933], ["O", 0.071, 0.9112, 0.8586], ["O", 0.6495, 0.5206, 0.6129], ["O", 0.958, 0.6868, 0.6135], ["O", 0.5346, 0.3673, 0.6567], ["O", 0.7959, 0.5362, 0.7362], ["O", 0.6861, 0.0893, 0.9254], ["Ga", 0.1991, 0.3621, 0.8175], ["O", 0.8245, 0.1402, 0.8778], ["O", 0.379, 0.3054, 0.7449], ["O", 0.5806, 0.7869, 0.6904], ["N", 0.7524, 0.3454, 0.9622], ["O", 0.5365, 0.4801, 0.7064], ["Ga", 0.3624, 0.9159, 0.7524], ["O", 0.286, 0.7264, 0.7509], ["O", 0.4058, 0.6581, 0.9194], ["O", 0.43, 0.29, 0.8744], ["O", 0.8388, 0.625, 0.9602], ["Ga", 0.17, 0.5428, 0.7625], ["Si", 0.7445, 0.561, 0.8185], ["O", 0.614, 0.4644, 0.8389], ["N", 0.9068, 0.1322, 0.7153], ["O", 0.7989, 0.9526, 0.661], ["O", 0.7454, 0.2331, 0.802], ["O", 0.3114, 0.5772, 0.7016], ["O", 0.6727, 0.6987, 0.7436], ["O", 0.4571, 0.5297, 0.9621], ["Si", 0.8653, 0.5029, 0.9484], ["O", 0.3324, 0.9613, 0.8805], ["N", 0.0673, 0.1946, 0.8382], ["O", 0.5762, 0.9774, 0.6169], ["O", 0.6664, 0.6446, 0.6627], ["Si", 0.0867, 0.9622, 0.7706], ["Si", 0.9579, 0.5872, 0.6377], ["Si", 0.7269, 0.0149, 0.901], ["Si", 0.6391, 0.205, 0.7767], ["O", 0.3752, 0.8111, 0.664], ["O", 0.3418, 0.2007, 0.6228], ["Ga", 0.362, 0.1857, 0.7905], ["Si", 0.5962, 0.6627, 0.7741], ["Si", 0.4772, 0.4352, 0.8574], ["O", 0.5797, 0.7353, 0.6168], ["O", 0.2589, 0.8645, 0.6185], ["O", 0.1761, 0.7135, 0.9188], ["N", 0.4658, 0.1061, 0.9693], ["Ga", 0.7454, 0.1726, 0.8421], ["O", 0.7243, 0.2715, 0.7479], ["O", 0.0506, 0.9101, 0.9162], ["O", 0.0608, 0.1261, 0.6575], ["O", 0.8561, 0.6988, 0.8366], ["O", 0.3127, 0.6758, 0.9647], ["O", 0.125, 0.7553, 0.8232], ["O", 0.8253, 0.9538, 0.9124], ["Ga", 0.5759, 0.9233, 0.8023], ["O", 0.3573, 0.4351, 0.8377], ["O", 0.9814, 0.0155, 0.9585], ["Ga", 0.8662, 0.9703, 0.6994], ["Si", 0.4212, 0.3237, 0.7123], ["O", 0.7089, 0.1683, 0.6762], ["Ga", 0.2522, 0.6665, 0.8268], ["O", 0.8384, 0.5005, 0.8076], ["Ga", 0.4225, 0.1378, 0.8603], ["O", 0.8108, 0.5167, 0.654], ["O", 0.9395, 0.9576, 0.616], ["Ga", 0.135, 0.0685, 0.8372], ["N", 0.4054, 0.8567, 0.8218], ["Ga", 0.1265, 0.3271, 0.9257], ["Ga", 0.0252, 0.2022, 0.747], ["O", 0.0422, 0.6854, 0.8742], ["Ga", 0.137, 0.4503, 0.6376], ["O", 0.1375, 0.3094, 0.6163], ["Ga", 0.2848, 0.927, 0.8116], ["O", 0.3061, 0.4436, 0.6546], ["O", 0.142, 0.3621, 0.961], ["O", 0.2686, 0.2904, 0.7891], ["O", 0.6069, 0.8038, 0.7838], ["O", 0.9108, 0.4179, 0.7098], ["Ga", 0.2282, 0.2562, 0.6428], ["O", 0.7427, 0.0155, 0.8231], ["O", 0.4411, 0.9391, 0.7155], ["Si", 0.315, 0.3897, 0.7606], ["N", 0.3128, 0.0987, 0.8271], ["Si", 0.9824, 0.004, 0.925], ["Si", 0.2571, 0.7569, 0.6409], ["Si", 0.8517, 0.4294, 0.7396], ["Ga", 0.6246, 0.7849, 0.652], ["Ga", 0.4498, 0.8936, 0.8642], ["O", 0.8441, 0.7981, 0.7052], ["O", 0.3101, 0.6872, 0.8641], ["O", 0.8542, 0.1492, 0.6243], ["Ga", 0.6403, 0.6637, 0.7036], ["N", 0.1805, 0.392, 0.7452], ["O", 0.0333, 0.5525, 0.9621], ["O", 0.0315, 0.9911, 0.8015], ["N", 0.2609, 0.9907, 0.7741], ["Si", 0.0129, 0.7538, 0.8463], ["Ga", 0.3519, 0.5757, 0.8861], ["O", 0.6172, 0.2511, 0.6194], ["O", 0.9733, 0.4722, 0.7637], ["Ga", 0.6205, 0.1768, 0.9464]]}, "structure_after_r2scan": {"lattice_angstrom": [[9.567, 5.524, 0.0], [-9.567, 5.524, 0.0], [0.0, 0.0, 48.126]], "sites_fractional": [["Ga", 0.9965, 0.4949, 0.5816], ["Ga", 0.1673, 0.8313, 0.5847], ["Ga", 0.9928, 0.9919, 0.5803], ["Ga", 0.1693, 0.3327, 0.5793], ["Ga", 0.3317, 0.6642, 0.5844], ["Ga", 0.3329, 0.1666, 0.5814], ["Ga", 0.5232, 0.5111, 0.584], ["Ga", 0.659, 0.8292, 0.5842], ["Ga", 0.5041, 0.996, 0.5844], ["Ga", 0.6628, 0.3271, 0.5825], ["Ga", 0.8384, 0.6647, 0.5839], ["Ga", 0.8357, 0.1621, 0.5835], ["N", 0.1643, 0.6622, 0.57], ["N", 0.3389, 0.0031, 0.5705], ["N", 0.165, 0.1622, 0.5694], ["N", 0.3443, 0.5023, 0.5717], ["N", 0.4927, 0.827, 0.5693], ["N", 0.4996, 0.3333, 0.5698], ["N", 0.6787, 0.6748, 0.5686], ["N", 0.8258, 0.9958, 0.5692], ["N", 0.6714, 0.1655, 0.5698], ["N", 0.8292, 0.4928, 0.5698], ["N", 0.0056, 0.8337, 0.5687], ["N", 0.9992, 0.3301, 0.569], ["Ga", 0.1668, 0.6669, 0.5294], ["Ga", 0.3345, 0.9999, 0.5297], ["Ga", 0.1665, 0.1652, 0.5284], ["Ga", 0.3369, 0.5025, 0.5297], ["Ga", 0.4991, 0.8326, 0.5293], ["Ga", 0.5003, 0.3338, 0.529], ["Ga", 0.669, 0.6687, 0.529], ["Ga", 0.8309, 0.9991, 0.5289], ["Ga", 0.6673, 0.1661, 0.5294], ["Ga", 0.8324, 0.4994, 0.5291], ["Ga", 0.001, 0.8327, 0.5289], ["Ga", 0.9983, 0.3325, 0.5285], ["N", 0.0, 0.5, 0.5157], ["N", 0.1667, 0.8333, 0.5157], ["N", 0.0, 0.0, 0.5157], ["N", 0.1667, 0.3333, 0.5157], ["N", 0.3333, 0.6667, 0.5157], ["N", 0.3333, 0.1667, 0.5157], ["N", 0.5, 0.5, 0.5157], ["N", 0.6667, 0.8333, 0.5157], ["N", 0.5, 0.0, 0.5157], ["N", 0.6667, 0.3333, 0.5157], ["N", 0.8333, 0.6667, 0.5157], ["N", 0.8333, 0.1667, 0.5157], ["Ga", 0.0, 0.5, 0.4751], ["Ga", 0.1667, 0.8333, 0.4751], ["Ga", 0.0, 0.0, 0.4751], ["Ga", 0.1667, 0.3333, 0.4751], ["Ga", 0.3333, 0.6667, 0.4751], ["Ga", 0.3333, 0.1667, 0.4751], ["Ga", 0.5, 0.5, 0.4751], ["Ga", 0.6667, 0.8333, 0.4751], ["Ga", 0.5, 0.0, 0.4751], ["Ga", 0.6667, 0.3333, 0.4751], ["Ga", 0.8333, 0.6667, 0.4751], ["Ga", 0.8333, 0.1667, 0.4751], ["N", 0.1667, 0.6667, 0.4618], ["N", 0.3333, 1.0, 0.4618], ["N", 0.1667, 0.1667, 0.4618], ["N", 0.3333, 0.5, 0.4618], ["N", 0.5, 0.8333, 0.4618], ["N", 0.5, 0.3333, 0.4618], ["N", 0.6667, 0.6667, 0.4618], ["N", 0.8333, 1.0, 0.4618], ["N", 0.6667, 0.1667, 0.4618], ["N", 0.8333, 0.5, 0.4618], ["N", 0.0, 0.8333, 0.4618], ["N", 1.0, 0.3333, 0.4618], ["Ga", 0.1667, 0.6667, 0.4211], ["Ga", 0.3333, 1.0, 0.4211], ["Ga", 0.1667, 0.1667, 0.4211], ["Ga", 0.3333, 0.5, 0.4211], ["Ga", 0.5, 0.8333, 0.4211], ["Ga", 0.5, 0.3333, 0.4211], ["Ga", 0.6667, 0.6667, 0.4211], ["Ga", 0.8333, 1.0, 0.4211], ["Ga", 0.6667, 0.1667, 0.4211], ["Ga", 0.8333, 0.5, 0.4211], ["Ga", 0.0, 0.8333, 0.4211], ["Ga", 1.0, 0.3333, 0.4211], ["N", 0.0, 0.5, 0.4078], ["N", 0.1667, 0.8333, 0.4078], ["N", 0.0, 0.0, 0.4078], ["N", 0.1667, 0.3333, 0.4078], ["N", 0.3333, 0.6667, 0.4078], ["N", 0.3333, 0.1667, 0.4078], ["N", 0.5, 0.5, 0.4078], ["N", 0.6667, 0.8333, 0.4078], ["N", 0.5, 0.0, 0.4078], ["N", 0.6667, 0.3333, 0.4078], ["N", 0.8333, 0.6667, 0.4078], ["N", 0.8333, 0.1667, 0.4078], ["Ga", 0.0, 0.5, 0.3671], ["Ga", 0.1667, 0.8333, 0.3671], ["Ga", 0.0, 0.0, 0.3671], ["Ga", 0.1667, 0.3333, 0.3671], ["Ga", 0.3333, 0.6667, 0.3671], ["Ga", 0.3333, 0.1667, 0.3671], ["Ga", 0.5, 0.5, 0.3671], ["Ga", 0.6667, 0.8333, 0.3671], ["Ga", 0.5, 0.0, 0.3671], ["Ga", 0.6667, 0.3333, 0.3671], ["Ga", 0.8333, 0.6667, 0.3671], ["Ga", 0.8333, 0.1667, 0.3671], ["N", 0.1667, 0.6667, 0.3538], ["N", 0.3333, 1.0, 0.3538], ["N", 0.1667, 0.1667, 0.3538], ["N", 0.3333, 0.5, 0.3538], ["N", 0.5, 0.8333, 0.3538], ["N", 0.5, 0.3333, 0.3538], ["N", 0.6667, 0.6667, 0.3538], ["N", 0.8333, 1.0, 0.3538], ["N", 0.6667, 0.1667, 0.3538], ["N", 0.8333, 0.5, 0.3538], ["N", 0.0, 0.8333, 0.3538], ["N", 1.0, 0.3333, 0.3538], ["H", 0.3333, 1.0, 0.3326], ["H", 0.1667, 0.1667, 0.3326], ["H", 0.3333, 0.5, 0.3326], ["H", 0.5, 0.8333, 0.3326], ["H", 0.6667, 0.6667, 0.3326], ["H", 0.6667, 0.1667, 0.3326], ["H", 0.8333, 0.5, 0.3326], ["H", 0.0, 0.8333, 0.3326], ["H", 1.0, 0.3333, 0.3326], ["Ga", 0.0006, 0.5006, 0.0027], ["Ga", 0.1644, 0.8358, 0.0034], ["Ga", 0.0012, 0.0024, 0.9964], ["Ga", 0.1697, 0.3334, 0.9979], ["Ga", 0.3294, 0.6685, 0.005], ["Ga", 0.3571, 0.1598, 0.996], ["Ga", 0.4963, 0.504, 0.9985], ["Ga", 0.6569, 0.8312, 0.9976], ["Ga", 0.4891, 0.0052, 0.9993], ["Ga", 0.6731, 0.3346, 0.9985], ["Ga", 0.8321, 0.6627, 0.9978], ["Ga", 0.8315, 0.1677, 0.0055], ["N", 0.1625, 0.6659, 0.0158], ["N", 0.3263, 0.9965, 0.0167], ["N", 0.176, 0.1667, 0.0094], ["N", 0.3296, 0.4995, 0.0143], ["N", 0.4974, 0.8401, 0.0135], ["N", 0.5053, 0.34, 0.0111], ["N", 0.6672, 0.6691, 0.0115], ["N", 0.8302, 0.9976, 0.0115], ["N", 0.6657, 0.1657, 0.0145], ["N", 0.8357, 0.5021, 0.0144], ["N", 0.9936, 0.8341, 0.012], ["N", 0.0018, 0.3328, 0.0133], ["Ga", 0.166, 0.667, 0.0555], ["Ga", 0.3331, 0.0006, 0.0554], ["Ga", 0.1694, 0.1662, 0.0516], ["Ga", 0.333, 0.4987, 0.0542], ["Ga", 0.501, 0.8361, 0.0539], ["Ga", 0.5002, 0.334, 0.0525], ["Ga", 0.6669, 0.6667, 0.0526], ["Ga", 0.8328, 0.9977, 0.0534], ["Ga", 0.6652, 0.1666, 0.0545], ["Ga", 0.8328, 0.5004, 0.0541], ["Ga", 0.9979, 0.8332, 0.0531], ["Ga", 0.0018, 0.3343, 0.0545], ["N", 0.0, 0.5, 0.0673], ["N", 0.1667, 0.8333, 0.0673], ["N", 0.0, 0.0, 0.0673], ["N", 0.1667, 0.3333, 0.0673], ["N", 0.3333, 0.6667, 0.0673], ["N", 0.3333, 0.1667, 0.0673], ["N", 0.5, 0.5, 0.0673], ["N", 0.6667, 0.8333, 0.0673], ["N", 0.5, 0.0, 0.0673], ["N", 0.6667, 0.3333, 0.0673], ["N", 0.8333, 0.6667, 0.0673], ["N", 0.8333, 0.1667, 0.0673], ["Ga", 0.0, 0.5, 0.1079], ["Ga", 0.1667, 0.8333, 0.1079], ["Ga", 0.0, 0.0, 0.1079], ["Ga", 0.1667, 0.3333, 0.1079], ["Ga", 0.3333, 0.6667, 0.1079], ["Ga", 0.3333, 0.1667, 0.1079], ["Ga", 0.5, 0.5, 0.1079], ["Ga", 0.6667, 0.8333, 0.1079], ["Ga", 0.5, 0.0, 0.1079], ["Ga", 0.6667, 0.3333, 0.1079], ["Ga", 0.8333, 0.6667, 0.1079], ["Ga", 0.8333, 0.1667, 0.1079], ["N", 0.1667, 0.6667, 0.1212], ["N", 0.3333, 1.0, 0.1212], ["N", 0.1667, 0.1667, 0.1212], ["N", 0.3333, 0.5, 0.1212], ["N", 0.5, 0.8333, 0.1212], ["N", 0.5, 0.3333, 0.1212], ["N", 0.6667, 0.6667, 0.1212], ["N", 0.8333, 1.0, 0.1212], ["N", 0.6667, 0.1667, 0.1212], ["N", 0.8333, 0.5, 0.1212], ["N", 0.0, 0.8333, 0.1212], ["N", 1.0, 0.3333, 0.1212], ["Ga", 0.1667, 0.6667, 0.1619], ["Ga", 0.3333, 1.0, 0.1619], ["Ga", 0.1667, 0.1667, 0.1619], ["Ga", 0.3333, 0.5, 0.1619], ["Ga", 0.5, 0.8333, 0.1619], ["Ga", 0.5, 0.3333, 0.1619], ["Ga", 0.6667, 0.6667, 0.1619], ["Ga", 0.8333, 1.0, 0.1619], ["Ga", 0.6667, 0.1667, 0.1619], ["Ga", 0.8333, 0.5, 0.1619], ["Ga", 0.0, 0.8333, 0.1619], ["Ga", 1.0, 0.3333, 0.1619], ["N", 0.0, 0.5, 0.1752], ["N", 0.1667, 0.8333, 0.1752], ["N", 0.0, 0.0, 0.1752], ["N", 0.1667, 0.3333, 0.1752], ["N", 0.3333, 0.6667, 0.1752], ["N", 0.3333, 0.1667, 0.1752], ["N", 0.5, 0.5, 0.1752], ["N", 0.6667, 0.8333, 0.1752], ["N", 0.5, 0.0, 0.1752], ["N", 0.6667, 0.3333, 0.1752], ["N", 0.8333, 0.6667, 0.1752], ["N", 0.8333, 0.1667, 0.1752], ["Ga", 0.0, 0.5, 0.2159], ["Ga", 0.1667, 0.8333, 0.2159], ["Ga", 0.0, 0.0, 0.2159], ["Ga", 0.1667, 0.3333, 0.2159], ["Ga", 0.3333, 0.6667, 0.2159], ["Ga", 0.3333, 0.1667, 0.2159], ["Ga", 0.5, 0.5, 0.2159], ["Ga", 0.6667, 0.8333, 0.2159], ["Ga", 0.5, 0.0, 0.2159], ["Ga", 0.6667, 0.3333, 0.2159], ["Ga", 0.8333, 0.6667, 0.2159], ["Ga", 0.8333, 0.1667, 0.2159], ["N", 0.1667, 0.6667, 0.2292], ["N", 0.3333, 1.0, 0.2292], ["N", 0.1667, 0.1667, 0.2292], ["N", 0.3333, 0.5, 0.2292], ["N", 0.5, 0.8333, 0.2292], ["N", 0.5, 0.3333, 0.2292], ["N", 0.6667, 0.6667, 0.2292], ["N", 0.8333, 1.0, 0.2292], ["N", 0.6667, 0.1667, 0.2292], ["N", 0.8333, 0.5, 0.2292], ["N", 0.0, 0.8333, 0.2292], ["N", 1.0, 0.3333, 0.2292], ["H", 0.3333, 1.0, 0.2504], ["H", 0.1667, 0.1667, 0.2504], ["H", 0.3333, 0.5, 0.2504], ["H", 0.5, 0.8333, 0.2504], ["H", 0.6667, 0.6667, 0.2504], ["H", 0.6667, 0.1667, 0.2504], ["H", 0.8333, 0.5, 0.2504], ["H", 0.0, 0.8333, 0.2504], ["H", 1.0, 0.3333, 0.2504], ["N", 0.1282, 0.425, 0.8942], ["O", 0.587, 0.8948, 0.8856], ["Ga", 0.5201, 0.1032, 0.695], ["Ga", 0.6722, 0.125, 0.6406], ["O", 0.0698, 0.1563, 0.9112], ["Ga", 0.9305, 0.4083, 0.8077], ["Ga", 0.918, 0.0829, 0.8107], ["O", 0.4528, 0.2065, 0.7095], ["O", 0.9961, 0.8034, 0.7639], ["Si", 0.487, 0.2287, 0.6404], ["Si", 0.927, 0.0585, 0.6394], ["Ga", 0.0507, 0.5481, 0.8977], ["O", 0.9157, 0.3366, 0.8456], ["Ga", 0.8959, 0.2657, 0.6963], ["N", 0.1473, 0.5003, 0.8084], ["Si", 0.2461, 0.4347, 0.6886], ["Ga", 0.0055, 0.2643, 0.8703], ["O", 0.0987, 0.6665, 0.6564], ["O", 0.5901, 0.8024, 0.9616], ["O", 0.9528, 0.2014, 0.7829], ["O", 0.5019, 0.5525, 0.8833], ["O", 0.2743, 0.3105, 0.6999], ["O", 0.887, 0.485, 0.9163], ["O", 0.9812, 0.4644, 0.622], ["O", 0.0836, 0.0686, 0.7497], ["O", 0.1885, 0.8303, 0.9662], ["Si", 0.4544, 0.6628, 0.9503], ["Si", 0.6674, 0.5185, 0.6473], ["O", 0.4357, 0.5539, 0.775], ["O", 0.5434, 0.2722, 0.7866], ["Ga", 0.1499, 0.8574, 0.8979], ["Si", 0.1811, 0.6964, 0.953], ["O", 0.541, 0.0306, 0.7759], ["O", 0.4605, 0.0975, 0.6586], ["O", 0.0819, 0.3836, 0.6759], ["O", 0.2679, 0.6355, 0.6232], ["O", 0.5627, 0.1021, 0.856], ["Ga", 0.8492, 0.7139, 0.7425], ["Ga", 0.407, 0.7718, 0.699], ["O", 0.6912, 0.6227, 0.7947], ["O", 0.0681, 0.9107, 0.861], ["O", 0.6465, 0.5213, 0.6139], ["O", 0.953, 0.6868, 0.6145], ["O", 0.5352, 0.3702, 0.6577], ["O", 0.7959, 0.5352, 0.7382], ["O", 0.6818, 0.0838, 0.9271], ["Ga", 0.1931, 0.3599, 0.8205], ["O", 0.8203, 0.1355, 0.8799], ["O", 0.3904, 0.3232, 0.7477], ["O", 0.581, 0.787, 0.6905], ["N", 0.7507, 0.3427, 0.9628], ["O", 0.539, 0.4839, 0.7064], ["Ga", 0.362, 0.9173, 0.755], ["O", 0.2824, 0.7296, 0.7578], ["O", 0.3977, 0.6536, 0.9201], ["O", 0.4308, 0.2896, 0.8767], ["O", 0.8366, 0.6223, 0.9606], ["Ga", 0.1654, 0.5434, 0.7668], ["Si", 0.7406, 0.5656, 0.8213], ["O", 0.6014, 0.4685, 0.8395], ["N", 0.9161, 0.1371, 0.7167], ["O", 0.809, 0.9576, 0.6627], ["O", 0.7462, 0.2356, 0.8047], ["O", 0.3092, 0.5832, 0.7033], ["O", 0.669, 0.6957, 0.7451], ["O", 0.456, 0.5273, 0.9624], ["Si", 0.8627, 0.5, 0.9487], ["O", 0.3283, 0.9589, 0.8826], ["N", 0.0601, 0.1891, 0.8397], ["O", 0.5715, 0.9816, 0.6184], ["O", 0.6763, 0.6495, 0.6637], ["Si", 0.0889, 0.9647, 0.7721], ["Si", 0.9564, 0.5866, 0.6379], ["Si", 0.7218, 0.0092, 0.9026], ["Si", 0.6389, 0.2059, 0.7794], ["O", 0.3708, 0.8186, 0.665], ["O", 0.3454, 0.2055, 0.6232], ["Ga", 0.3621, 0.1866, 0.7936], ["Si", 0.6001, 0.6698, 0.7763], ["Si", 0.4724, 0.435, 0.8606], ["O", 0.5906, 0.7461, 0.6179], ["O", 0.2529, 0.8659, 0.6192], ["O", 0.1724, 0.71, 0.9196], ["N", 0.4609, 0.1049, 0.9694], ["Ga", 0.7425, 0.1707, 0.8449], ["O", 0.7219, 0.2715, 0.7504], ["O", 0.0463, 0.9056, 0.9182], ["O", 0.0679, 0.1339, 0.6581], ["O", 0.8492, 0.7017, 0.84], ["O", 0.31, 0.6725, 0.9654], ["O", 0.12, 0.7557, 0.8253], ["O", 0.8193, 0.9468, 0.9139], ["Ga", 0.5724, 0.9224, 0.8047], ["O", 0.3407, 0.4343, 0.8443], ["O", 0.9771, 0.0158, 0.9595], ["Ga", 0.8798, 0.9763, 0.7012], ["Si", 0.4215, 0.331, 0.7147], ["O", 0.7086, 0.1685, 0.6782], ["Ga", 0.2468, 0.6661, 0.8292], ["O", 0.8354, 0.5029, 0.8124], ["Ga", 0.4184, 0.135, 0.8626], ["O", 0.8098, 0.5125, 0.6544], ["O", 0.9461, 0.9644, 0.6168], ["Ga", 0.1303, 0.0655, 0.8388], ["N", 0.4016, 0.8555, 0.8242], ["Ga", 0.1236, 0.3233, 0.9267], ["Ga", 0.0317, 0.2067, 0.749], ["O", 0.0367, 0.6824, 0.8757], ["Ga", 0.139, 0.4557, 0.6387], ["O", 0.1442, 0.3189, 0.6169], ["Ga", 0.2809, 0.9256, 0.8137], ["O", 0.3102, 0.448, 0.6563], ["O", 0.1425, 0.3594, 0.9618], ["O", 0.2757, 0.298, 0.7928], ["O", 0.6192, 0.8157, 0.7853], ["O", 0.9147, 0.4164, 0.7131], ["Ga", 0.2334, 0.2639, 0.643], ["O", 0.7387, 0.015, 0.8256], ["O", 0.4395, 0.9391, 0.7174], ["Si", 0.3203, 0.3988, 0.7644], ["N", 0.3094, 0.0969, 0.8296], ["Si", 0.9769, 0.9994, 0.9261], ["Si", 0.2552, 0.7602, 0.6415], ["Si", 0.8513, 0.4282, 0.7423], ["Ga", 0.6382, 0.7905, 0.653], ["Ga", 0.4448, 0.8908, 0.8663], ["O", 0.8458, 0.8007, 0.7076], ["O", 0.3043, 0.6847, 0.8662], ["O", 0.8543, 0.1492, 0.6253], ["Ga", 0.6433, 0.6679, 0.7049], ["N", 0.1836, 0.3981, 0.7496], ["O", 0.0308, 0.5507, 0.9628], ["O", 0.0304, 0.9893, 0.803], ["N", 0.2621, 0.9938, 0.7765], ["Si", 0.0076, 0.7535, 0.8485], ["Ga", 0.3465, 0.5684, 0.8868], ["O", 0.619, 0.2543, 0.6203], ["O", 0.9687, 0.4723, 0.7672], ["Ga", 0.6163, 0.1756, 0.9469]]}, "definitions": "The barrier for holes is the channel's valence edge less the insulator's, and that for electrons is the insulator's conduction edge less the channel's. By our own rule, the glass's valence edge passes over one filled level for every 20 anions, which in oxides usually puts it 0.2 to 0.7 eV under the highest, and with nitrogen can put it further. Its conduction edge passes over up to as many empty levels that are spread over fewer than ten atoms.", "run_times": ["r²SCAN and HSE06 on the channel's crystal (4 atoms): 11 s on 16 vCPUs (Intel Xeon).", "melt, quench and vibrations of the glass with PET-MAD, 6 runs (118 atoms): 1,770 to 1,941 s each on 4 vCPUs (Intel Xeon).", "r²SCAN relaxation of the glass in the DFT code, 6 runs (118 atoms): 139 to 835 s each on 16 vCPUs (AMD EPYC).", "levels of the glass in the DFT code, once with HSE06 and twice with dielectric-dependent PBE0, 6 runs (118 atoms): 294 to 612 s each on 16 vCPUs (AMD EPYC).", "melt and quench of the insulator on the channel with PET-MAD, 10 runs (307 atoms): 700 to 2,262 s each on 16 vCPUs (AMD EPYC, Intel Xeon).", "r²SCAN relaxation of the stack in the DFT code, 10 runs (397 atoms): 352 to 1,038 s each on 16 vCPUs (AMD EPYC)."]}